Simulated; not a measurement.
{"formula": "Co2MnSi", "space_group": "Fm-3m", "property": "dilute substitutional solute", "of": {"solute": "S"}, "method": {"name": "r²SCAN supercell, relaxed in a fixed cell and corrected for its strain", "program": "dft", "known_error": "In pure non-magnetic metals, plain r²SCAN missed 22 measured heats of solution by 0.13 eV on average and up to 0.5, 32 changes of volume by 0.6 Å³ and up to 3.8, with transition metals' the worst, and 18 bindings with a vacancy by 0.07 eV and up to 0.2, and all three heats at saturation were 0.3 to 0.7 eV too high; no compound was checked; no magnet was checked in this functional."}, "notes": ["One atom of S took the place of one of Si or Mn or Co in a ferromagnetic supercell of 64 atoms that repeats every 9.7 Å, and the atoms were relaxed in the fixed cell. Each of three unlike sites was calculated.", "No site between the atoms was calculated. Each relaxation kept its starting symmetry, so a lower form with less would have been missed. Zero-point motion and the entropy of vibrations are left out.", "The remaining notes are on the crystal's structure and ground state.", "r²SCAN can give a metal moments that are too large, or that the real one lacks, and can choose the wrong order."], "values": {"replaces": "Si", "heat_of_solution_from_its_element_eV": 0.61, "chemical_potential_of_the_replaced_atom_for_that_heat_from_its_element_eV": -1.51, "replaces_at_saturation": "Mn", "heat_of_solution_at_saturation_eV": 2.32, "change_of_volume_Å3_per_solute_atom": 1.6}, "structure": {"cell": {"a": 5.584}, "sites": [["Co", "8c", 0.25, 0.25, 0.25], ["Mn", "4a", 0, 0, 0], ["Si", "4b", 0.5, 0.5, 0.5]], "relaxed_in": "r²SCAN", "starting_structure": "a calculated one from the Materials Project"}, "ground_state": {"method": "r²SCAN", "program": "dft", "energy_above_hull_meV_per_atom": 0, "magnetic_order": "ferromagnetic"}, "notes_on_the_results": {"notes": ["Its heat of solution on Si is 0.61 eV, counted from orthorhombic S₈ (space group Fddd). That is for the growth of the host that favours the solute most, with a chemical potential, counted from the element at 0 K, of −1.51 eV for Si, in equilibrium with solid MnCo₂ from our own calculations. It would be 1.08 eV on Mn and 2.50 eV on Co, in the growth that favours each. So those differences aren't site preferences. In a growth in which the host is poorest in Si, the S prefers the site of Si to that of Mn by 1.03 eV. In a growth in which the host is poorest in Mn, the S prefers the site of Mn to that of Si by 0.08 eV. In a growth in which the host is poorest in Co, the S prefers the site of Mn to that of Si by 0.08 eV. At saturation the heat on Mn is 2.32 eV, with chemical potentials, counted from the elements at 0 K, of −1.24 eV for S and −1.00 eV for Mn, in equilibrium with solid CoSi from the Materials Project, solid Co₃Si (structure by analogy) and solid MnS from the Materials Project. That heat depends on how stable solid Co₃Si really is, for which only a predicted structure was used. The higher that is, the less dissolves.", "Relaxing moves the nearest atoms: 8 Co by 0.03 Å inwards on average; 6 Mn by 0.04 Å outwards on average. By the cell's stress and the host's bulk modulus, each atom of S would swell the crystal by 1.6 Å³, or 15% of a mean atom's volume. The S has next to no moment. It changes the crystal's net moment by +2.00 μB."]}, "run_times": {"this_property": ["Choice of a supercell: 2 s on 16 vCPUs (Intel Xeon).", "r²SCAN single point, 3 runs (4 atoms, 3,456 k-points, spin-polarised): 6 to 8 s each on 4 vCPUs (AMD EPYC), summing to 21 s.", "r²SCAN single point, 3 runs (64 atoms, 6×6×6 k-mesh, spin-polarised): 74 s to 2.6 min each on 16 vCPUs (AMD EPYC), summing to 5.3 min.", "r²SCAN relaxation in a fixed cell, 6 runs (64 atoms, 3×3×3 k-mesh, spin-polarised): from 34 s (4 steps) to 62 s (5 steps) on 16 vCPUs (AMD EPYC), summing to 4.4 min.", "Together these used 2.6 vCPU-hours.", "Its runs, timed or not, include those on the perfect crystal, but not any shared ones behind its elements' energies and its competing phases."]}}